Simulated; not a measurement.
{"formula": "Cs2S3", "space_group": "Cmc2_1", "property": "Seebeck coefficient against doping and temperature", "of": {"carriers": "electrons"}, "method": {"name": "Boltzmann equation at a constant relaxation time, on r²SCAN's bands with spin–orbit coupling and without rVV10", "program": "The DFT code and BoltzTraP2 26.3.1", "known_error": "In our only tests with gaps over 1 eV in r²SCAN, on three oxides and TiCoSb, whose gaps reach 2.2 eV, it fell short of all 14 measured coefficients, typically by a third."}, "notes": ["BoltzTraP2 interpolated the bands from 164 k-points that symmetry leaves distinct, and misses further points near the edges by about 1 meV.", "Each mass is that of one parabolic band with as many electrons and the same conductivity or Seebeck coefficient.", "While one sign of carrier conducts, the coefficient depends on how the relaxation time changes with energy, and not on its length. The second set of values has scattering in proportion to the density of states, which in doped crystals missed measurements by more, nearly always falling short, and sometimes had the wrong sign.", "The highest power factor is sought among the dopings of 10¹⁷ to 10²¹ per cm³ that give the coefficient the carriers' own sign, and leave the Fermi level within 0.5 eV of the gap.", "Doping only moves the Fermi level in the static crystal's bands, which is crude at 10²¹ per cm³. Phonon drag and polarons are left out, and whether the crystal can be so doped or so heated isn't calculated.", "The remaining notes are on the crystal's structure and ground state.", "The gap in r²SCAN+rVV10 is typically 20 to 30% too narrow, by our tests."], "caution": "Some of these results are doubtful; see the notes after them.", "values": {"net_doping_per_cm3": [1e+18, 1e+19, 1e+20, 1e+21], "seebeck_coefficient_microvolt_per_K": {"300 K": [-481, -286, -116, -29], "600 K": [-574, -377, -190, -56], "900 K": [-628, -430, -238, -78]}, "seebeck_coefficient_with_scattering_by_density_of_states_microvolt_per_K": {"300 K": [-429, -237, -78, -20], "600 K": [-518, -322, -139, -36], "900 K": [-572, -374, -184, -50]}, "seebeck_coefficient_by_axis_microvolt_per_K": {"a": {"300 K": [-482, -286, -116, -30], "600 K": [-576, -379, -192, -58], "900 K": [-631, -434, -242, -82]}, "b": {"300 K": [-479, -283, -109, 9], "600 K": [-554, -357, -164, 3], "900 K": [-590, -392, -195, -14]}, "c": {"300 K": [-481, -286, -116, -30], "600 K": [-575, -378, -191, -57], "900 K": [-629, -431, -239, -77]}}, "conductivity_over_relaxation_time_1e18_per_ohm_m_s": {"300 K": [0.041, 0.41, 4.0, 31], "600 K": [0.039, 0.39, 3.8, 30], "900 K": [0.036, 0.36, 3.5, 29]}, "conductivity_over_relaxation_time_by_axis_1e18_per_ohm_m_s": {"a": {"300 K": [0.075, 0.75, 7.3, 59], "600 K": [0.071, 0.71, 6.9, 58], "900 K": [0.067, 0.67, 6.6, 56]}, "b": {"300 K": [0.0091, 0.09, 0.85, 2.7], "600 K": [0.0079, 0.079, 0.73, 2.6], "900 K": [0.0065, 0.064, 0.59, 2.5]}, "c": {"300 K": [0.04, 0.4, 3.8, 30], "600 K": [0.037, 0.37, 3.6, 29], "900 K": [0.035, 0.35, 3.4, 28]}}, "undoped_seebeck_coefficient_microvolt_per_K": {"900 K": -914}, "undoped_seebeck_coefficient_with_scattering_by_density_of_states_microvolt_per_K": {"900 K": -934}, "undoped_seebeck_coefficient_by_axis_microvolt_per_K": {"a": {"900 K": -961}, "b": {"900 K": -782}, "c": {"900 K": -854}}, "undoped_conductivity_over_relaxation_time_1e18_per_ohm_m_s": {"900 K": 0.00053}, "undoped_conductivity_over_relaxation_time_by_axis_1e18_per_ohm_m_s": {"a": {"900 K": 0.00096}, "b": {"900 K": 9.9e-05}, "c": {"900 K": 0.00052}}, "undoped_carriers_of_each_sign_per_cm3": {"900 K": 1.4e+16}, "fermi_level_above_the_conduction_band_bottom_eV": {"300 K": [-0.08, -0.02, 0.08, 0.33], "600 K": [-0.22, -0.09, 0.05, 0.33], "900 K": [-0.38, -0.19, 0.0, 0.32]}, "conductivity_mass_in_electron_masses": {"300 K": [0.68, 0.69, 0.71, 0.92], "600 K": [0.72, 0.73, 0.75, 0.94], "900 K": [0.78, 0.78, 0.8, 0.97]}, "seebeck_mass_in_electron_masses": {"300 K": [0.91, 0.91, 0.93, 0.97], "600 K": [0.93, 0.94, 0.95, 0.95], "900 K": [0.95, 0.95, 0.95, 0.91]}, "highest_power_factor_over_relaxation_time_1e10_W_per_m_K2_s": {"300 K": 5.4, "600 K": 15, "900 K": 24}, "doping_at_that_power_factor_per_cm3": {"300 K": 8e+19, "600 K": 2e+20, "900 K": 3e+20}, "seebeck_coefficient_at_that_power_factor_microvolt_per_K": {"300 K": -130, "600 K": -137, "900 K": -152}, "gap_of_these_bands_eV": 1.65}, "structure": {"cell": {"a": 7.619, "b": 11.006, "c": 7.957}, "sites": [["Cs", "4a", 0, 0.0704, 0], ["Cs", "4a", 0, 0.3983, 0.7738], ["S", "4a", 0, 0.2938, 0.3053], ["S", "8b", 0.2204, 0.3346, 0.1599]], "relaxed_in": "r²SCAN+rVV10", "starting_structure": "a measured one from the Crystallography Open Database"}, "ground_state": {"method": "r²SCAN+rVV10", "program": "dft", "energy_above_hull_meV_per_atom": 0, "magnetic_order": "none"}, "notes_on_the_results": {"notes": ["The bands have a gap of 1.65 eV, against a gap of 1.66 eV without spin–orbit coupling.", "Within 0.3 eV of their bottom, the conduction bands have minima at the zone-boundary point k = (0, 1, 0) (one valley). Here k is in the reciprocal axes of the conventional cell. Valleys with a barrier of under 15 meV between them count as one.", "The undoped values hang on the gap, and the coefficient above all on the assumption that electrons and holes have the same relaxation time. At 900 K they hold only for a perfect crystal, since a real one's defects can outnumber so few carriers. At 900 K the coefficient can be tens of μV/K off, since the sums count no state over 18 kT from the Fermi level. At 300 and 600 K the gap is too wide for the sums to give them.", "The values without an axis are for grains of all orientations side by side. It can conduct under 5% as well along b as it does at best, so the coefficient there is of little use."]}, "run_times": {"this_property": ["r²SCAN single point, 2 runs (10 atoms): 12 s (36 k-points) and 18 s (128 k-points) on 4 vCPUs (AMD EPYC).", "r²SCAN single point with band energies, 2 runs (10 atoms, 36 k-points): 12 s (bands at 10 k-points) and 24 s (bands at 56 k-points) on 4 vCPUs (AMD EPYC).", "r²SCAN+SOC single point with band energies, 3 runs (10 atoms, 36 k-points): from 18 s (bands at 32 k-points) to 35 s (bands at 105 k-points) on 16 vCPUs (AMD EPYC), summing to 77 s.", "BoltzTraP2, band interpolation and Boltzmann transport (10 atoms, 12 bands, 164 irreducible k-points): 6 s on 4 vCPUs (AMD EPYC).", "BoltzTraP2, band interpolation and search for valleys (10 atoms, 12 bands, 164 irreducible k-points): 3 s on 4 vCPUs (AMD EPYC).", "Together these used 26 vCPU-minutes."]}}